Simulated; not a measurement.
{"step": "AlBr3* → AlBr2* + Br*", "face": "Al₃Ti(110)", "about": "Part of a network of reactions for the thermal atomic layer deposition of Al3Ti on itself. The slab was cut from the crystal at rev-vdW-DF2's lattice (a = 3.833, c = 8.610 Å), and is 8.1 Å thick, with its lowest 57% of atoms held and Al outermost. In rev-vdW-DF2 it had the lowest surface energy of 23 endings of 9 low-index faces that aren't polar, each in its smallest cell, at chemical potentials midway between those of the film's equilibria with its two neighbouring solids. In rev-vdW-DF2's tests of this slab with Cl, CO and an adatom, a finer k-mesh than the energies' moved an energy of adsorption by up to 0.03 eV (1.9%), a wider cell (where the site was the same) by 0.007 eV (0.5%), and more held layers by 0.07 eV (4.5%), where the percentages are of those energies' mean size.", "method": "Plane-wave PAW DFT in our DFT code. rev-vdW-DF2 made the structures and vibrations, from starts that learned potentials proposed, and r²SCAN+rVV10, optB88-vdW and RPBE are single points on those structures. optB88-vdW is close kin to rev-vdW-DF2, so their agreement shows little, and RPBE has no dispersion, so it binds large fragments too weakly. A star marks what is adsorbed. Each fragment is alone in its cell on a clean face, where a film that grows is crowded and rough. Energies are electronic, with no zero-point energy unless they say so. The slab is Al66Ti18, with its lowest 48 atoms held, in a cell of 1.40 nm² by 25 Å, with a dipole correction. Its k-mesh is 2×2 shifted for structures and 3×3 shifted for energies, which are extrapolated from a Gaussian smearing of 0.2 eV. Each energy had a search for lower electronic states. rev-vdW-DF2's also tested for a magnet, and the other methods have spin only where it found one. Wavenumbers are with the slab held still, so by the reduced mass the stretch of a bond to one of its atoms is too low, by up to about half where that atom is much the lighter. Reactants and products are each at their lowest found, and apart, from runs that aren't among those timed here. Free molecules and solids were relaxed in rev-vdW-DF2 too, in cells and meshes of their own, and each method has one cutoff for them and the slab. Atoms count as bonded within 1.22 times the sum of their covalent radii plus 0.1 Å, and hollows of different stacking aren't told apart.", "search": "The learned potential PET-MAD began 18 scans and 40 guesses with the bonds half made, and refined the lowest, which it also tried at 24 other places. Another learned potential climbed from 32 copies of the lowest tops. DFT tried 1 of the lowest paths, and a lower one may exist. Moves between sites and conformers are taken to be faster than the step. One calculator jumped between all these structures, which is the likely cause of any warning on its trajectory's energy.", "known_errors": ["Against 15 barriers of small molecules on Ru, Rh, Ir and NiAl, derived from measurements (three are those of functionals that match molecular beams, one of them RPBE), the mean absolute error was 0.41 eV (46% of the mean size) in rev-vdW-DF2, 0.50 (55%) in r²SCAN+rVV10, 0.35 (39%) in optB88-vdW and 0.16 (18%) in RPBE. On average rev-vdW-DF2 put the 7 from the gas 0.56 eV (77%) too low, the 5 splittings on the surface 0.29 eV (31%) too low and the 3 recombinations 0.28 eV (22%) too high. In rev-vdW-DF2, 29 differences between them of over 0.2 eV (0.87 on average) were 58% off, and 86% had the right sign. So rev-vdW-DF2 missed our pass mark (0.2 eV and 25%, with differences under 50% off and 85% right in sign). RPBE met it. Trends between faces are barely tested. No measured case had a halogen, a precursor or a large ligand, or was on Mo or a silicide.", "In all 26 whole reactions that were checked against tabulated enthalpies (of metal halides, carbonyls and RuO₄), all four methods put the way from the gaseous precursor to the film too far uphill, by a mean 1.6 to 1.9 eV a molecule (47% to 57% of the mean size). Their spread doesn't show this error, and how it's shared among the steps is unknown.", "A random 162 steps were searched again on PET-MAD alone, about three times as hard and from another seed. In rev-vdW-DF2 its top was over 0.1 eV lower (about 14% of a typical barrier) in 24, and that much higher in 11. Only 10 of the lower ones were converged saddles that lead to the products, and those were at most 0.5 eV lower.", "As a test of the program alone, VASP made r²SCAN+rVV10 single points on the same structures for 1099 steps of smaller fragments without spin. Its barriers differed from our DFT code's by a mean 0.004 eV (0.6% of their mean size), and by at most 0.03."], "outcome": "The top is a saddle that was converged on DFT's forces, with a negative curvature along its mode. DFT relaxations from its two sides gave the structures before and after it. Those could stop at 0.05 eV/Å, so either may be a shelf and no true minimum.", "top_above_the_reactants_eV": {"rev-vdW-DF2": 0.09, "r²SCAN+rVV10": 0.12, "optB88-vdW": 0.11, "RPBE": 0.11, "range": "0.03 eV, 28% of their mean size (0.03 eV without RPBE)"}, "top_above_the_free_molecule_eV": {"rev-vdW-DF2": -2.1, "r²SCAN+rVV10": -2.15, "optB88-vdW": -2.07, "RPBE": -1.17, "range": "0.98 eV, 52% of their mean size (0.08 eV without RPBE)", "signs": "agree"}, "reaction_energy_eV": {"rev-vdW-DF2": 0.06, "r²SCAN+rVV10": 0.07, "optB88-vdW": 0.08, "RPBE": -0.01, "range": "0.09 eV, of values near zero (0.02 eV without RPBE)", "signs": "too near zero to tell"}, "rates": {"about": "By transition-state theory, at kT/h over the highest in free energy of the top and the two sides, with no tunnelling, diffusion or count of equivalent paths. Where two fragments meet, a constant is per site, and is to be multiplied by both coverages. The adsorbate's atoms vibrate harmonically on a rigid slab, with imaginary modes and those under 50 cm⁻¹ raised to that, which understates the entropy of what is loosely bound.", "°C": [200, 300, 400], "forward": {"rev-vdW-DF2_zero_point_change_to_the_top_eV": -0.01, "rev-vdW-DF2_prefactor_over_the_top_at_300_°C_per_s": "3.2e+12", "log10_rate_constant_per_s": {"rev-vdW-DF2": [11.6, 11.7, 11.9], "r²SCAN+rVV10": [11.3, 11.5, 11.7], "optB88-vdW": [11.4, 11.6, 11.7], "RPBE": [11.4, 11.6, 11.7], "range": [0.3, 0.2, 0.2], "range_without_RPBE": [0.3, 0.2, 0.2]}}, "backward": {"rev-vdW-DF2_zero_point_change_to_the_top_eV": 0.0, "rev-vdW-DF2_prefactor_over_the_top_at_300_°C_per_s": "1.4e+12", "log10_rate_constant_per_s": {"rev-vdW-DF2": [11.8, 11.9, 11.9], "r²SCAN+rVV10": [11.7, 11.8, 11.8], "optB88-vdW": [11.8, 11.9, 11.9], "RPBE": [10.9, 11.1, 11.2], "range": [0.9, 0.8, 0.7], "range_without_RPBE": [0.1, 0.1, 0.1]}}, "from_the_gas": {"about": "Of an ideal gas that is trapped at every collision, and then either leaves or takes this step, on 15 sites a nm².", "collisions_per_site_and_s_at_10_Pa": [4900.0, 4500.0, 4100.0], "log10_chance_per_collision": {"rev-vdW-DF2": [0.0, 0.0, 0.0], "r²SCAN+rVV10": [0.0, 0.0, 0.0], "optB88-vdW": [0.0, 0.0, 0.0], "RPBE": [0.0, 0.0, 0.0], "range": [0.0, 0.0, 0.0], "range_without_RPBE": [0.0, 0.0, 0.0]}}}, "in_rev-vdW-DF2": {"apart": {"AlBr3*": "Al to 4 Al and 1 Ti; Br to 1 Al (×2)", "AlBr2*": "Al to 4 Al and 1 Ti; Br to 1 Al (×2)", "Br*": "Br to 2 Al"}, "along_the_path": {"before": {"eV_against_the_top_on_the_structures_mesh": -0.08, "parting_Al1–Br4_Å": 2.56, "bonded": "Al to 4 Al and 1 Ti; Br to 1 Al (×3)"}, "top": {"eV_against_the_top_on_the_structures_mesh": 0.0, "parting_Al1–Br4_Å": 3.06, "bonded": "Al to 4 Al and 1 Ti; Br to 1 Al (×2); Br to 2 Al"}, "after": {"eV_against_the_top_on_the_structures_mesh": -0.05, "parting_Al1–Br4_Å": 3.66, "bonded": "Al to 4 Al and 1 Ti; Br to 1 Al (×2); Br to 2 Al"}}, "at_the_top": {"bonds_to_the_slab_Å": {"Al1–Ti(s)": [2.6], "Al1–Al(s)": [2.85, 2.88, 2.91, 2.95], "Br2–Al(s)": [2.81], "Br3–Al(s)": [2.7], "Br4–Al(s)": [2.5, 2.98]}, "own_bonds_Å": {"Al1–Br2": 2.41, "Al1–Br3": 2.44}, "bader_charge_e": -1.39, "bader_charges_e": {"Al1": 0.93, "Br2": -0.78, "Br3": -0.79, "Br4": -0.75}, "work_function_eV": {"clean": 4.3, "with_it": 4.67}, "d_band_centre_of_the_bonded_atoms_when_clean_eV": 1.23, "largest_move_of_a_slab_atom_Å": 0.1, "wavenumbers_cm-1": "47i 31 37 48 63 82 90 124 129 160 322 331", "structure_Å": "Al1 0.00 0.00 1.33; Br2 1.51 1.26 2.73; Br3 -0.99 -1.76 2.70; Br4 -2.18 1.90 2.34; Ti(s) 0.08 -0.01 -1.27; Al(s) -1.33 -2.22 0.07; Al(s) 1.49 2.16 0.07; Al(s) 1.46 -2.16 -0.06; Al(s) -1.29 2.17 0.02; Al(s) -4.01 2.13 -0.01"}}, "notes": ["No barrier was sought between the gas and its adsorbed state."], "run_times": ["a search for a fragment's poses with the learned potential PET-MAD (88 atoms): 271 s on 16 vCPUs (AMD EPYC).", "a search for a step's saddles with the learned potential PET-MAD (88 atoms): 842 s on 16 vCPUs (Intel Xeon).", "rev-vdW-DF2 search for a saddle and its ends in our DFT code, with the learned potential PET-MAD choosing the steps (88 atoms): 366 s on 16 vCPUs (Intel Xeon).", "rev-vdW-DF2 relaxation of a slab in our DFT code (84 atoms): 22 s on 16 vCPUs (AMD EPYC).", "rev-vdW-DF2 single point on a slab in our DFT code, with a search for lower electronic states, 3 runs (84 to 88 atoms): 16 to 228 s each on 16 vCPUs (AMD EPYC).", "r²SCAN+rVV10 single point on a slab in our DFT code, with a search for lower electronic states, 2 runs (84 to 88 atoms): 87 to 113 s each on 16 vCPUs (AMD EPYC).", "optB88-vdW single point on a slab in our DFT code, with a search for lower electronic states, 2 runs (84 to 88 atoms): 23 to 27 s each on 16 vCPUs (AMD EPYC).", "RPBE single point on a slab in our DFT code, with a search for lower electronic states, 2 runs (84 to 88 atoms): 21 to 27 s each on 16 vCPUs (AMD EPYC).", "searches for saddles and their ends with a learned potential, and not DFT (88 atoms): 7 s on one shared H100.", "rev-vdW-DF2 force constants of an adsorbate by finite differences in our DFT code (88 atoms): 299 s on 16 vCPUs (AMD EPYC)."]}